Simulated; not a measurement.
{"formula": "CaO2", "space_group": "C2/c", "property": "Seebeck coefficient against doping and temperature", "of": {"carriers": "electrons"}, "method": {"name": "Boltzmann equation at a constant relaxation time, on HSE06's bands with spin–orbit coupling, as our own script fitted them to its levels and r²SCAN's", "program": "The DFT code and BoltzTraP2 26.3.1", "known_error": "In our only tests with gaps over 1 eV in r²SCAN, on three oxides and TiCoSb, whose gaps reach 2.2 eV, it fell short of all 14 measured coefficients, typically by a third."}, "notes": ["BoltzTraP2 interpolated the bands from 482 k-points that symmetry leaves distinct, and misses further points near the edges by about 1 meV.", "Each mass is that of one parabolic band with as many electrons and the same conductivity or Seebeck coefficient.", "The values without an axis are for grains of all orientations side by side. In so low a symmetry the axes are the conductivity's principal ones, which are found anew at each doping and temperature.", "While one sign of carrier conducts, the coefficient depends on how the relaxation time changes with energy, and not on its length. The second set of values has scattering in proportion to the density of states, which in doped crystals missed measurements by more, nearly always falling short, and sometimes had the wrong sign.", "Doping only moves the Fermi level in the static crystal's bands, which is crude at 10²¹ per cm³. Phonon drag and polarons are left out, and whether the crystal can be so doped or so heated isn't calculated.", "The remaining notes are on the crystal's structure and ground state.", "The gap in r²SCAN is typically 20 to 30% too narrow, by our tests."], "caution": "Some of these results are doubtful; see the notes after them.", "values": {"net_doping_per_cm3": [1e+18, 1e+19, 1e+20, 1e+21], "seebeck_coefficient_microvolt_per_K": {"300 K": [-636, -439, -248, -94], "600 K": [-731, -533, -337, -153], "900 K": [-776, -578, -380, -188]}, "seebeck_coefficient_with_scattering_by_density_of_states_microvolt_per_K": {"300 K": [-566, -369, -183, -75], "600 K": [-682, -484, -291, -128], "900 K": [-740, -541, -345, -161]}, "seebeck_coefficient_by_axis_microvolt_per_K": {"best conducting": {"300 K": [-642, -445, -254, -95], "600 K": [-733, -535, -338, -151], "900 K": [-775, -576, -378, -184]}, "second": {"300 K": [-612, -414, -223, -81], "600 K": [-712, -514, -318, -145], "900 K": [-768, -570, -373, -187]}, "third": {"300 K": [-660, -462, -273, -120], "600 K": [-765, -567, -370, -182], "900 K": [-810, -612, -414, -218]}}, "conductivity_over_relaxation_time_1e18_per_ohm_m_s": {"300 K": [0.022, 0.21, 2.1, 17], "600 K": [0.018, 0.18, 1.8, 17], "900 K": [0.017, 0.17, 1.7, 16]}, "conductivity_over_relaxation_time_by_axis_1e18_per_ohm_m_s": {"best conducting": {"300 K": [0.047, 0.47, 4.6, 40], "600 K": [0.041, 0.41, 4.1, 38], "900 K": [0.038, 0.38, 3.8, 36]}, "second": {"300 K": [0.015, 0.14, 1.3, 8.7], "600 K": [0.01, 0.1, 0.99, 8.4], "900 K": [0.0088, 0.088, 0.87, 8.0]}, "third": {"300 K": [0.0034, 0.033, 0.33, 3.5], "600 K": [0.0036, 0.036, 0.36, 3.9], "900 K": [0.0039, 0.039, 0.39, 4.1]}}, "fermi_level_above_the_conduction_band_bottom_eV": {"300 K": [-0.13, -0.07, 0.0, 0.1], "600 K": [-0.31, -0.19, -0.07, 0.08], "900 K": [-0.52, -0.34, -0.16, 0.05]}, "conductivity_mass_in_electron_masses": {"300 K": [1.3, 1.3, 1.4, 1.6], "600 K": [1.5, 1.5, 1.6, 1.7], "900 K": [1.7, 1.7, 1.7, 1.8]}, "seebeck_mass_in_electron_masses": {"300 K": [3.0, 3.0, 3.1, 3.3], "600 K": [3.2, 3.2, 3.2, 3.1], "900 K": [3.0, 3.0, 3.0, 2.9]}, "highest_power_factor_over_relaxation_time_1e10_W_per_m_K2_s": {"300 K": 17, "600 K": 39, "900 K": 57}, "doping_at_that_power_factor_per_cm3": {"300 K": 5e+20, "600 K": 1e+21, "900 K": 1e+21}, "seebeck_coefficient_at_that_power_factor_microvolt_per_K": {"300 K": -140, "600 K": -156, "900 K": -188}, "gap_of_these_bands_eV": 5.16}, "structure": {"cell": {"a": 6.768, "b": 3.636, "c": 6.995, "beta": 118.15}, "sites": [["Ca", "4e", 0, 0.1422, 0.25], ["O", "8f", 0.2434, 0.1434, 0.0879]], "relaxed_in": "r²SCAN", "starting_structure": "a calculated one from the Open Quantum Materials Database"}, "ground_state": {"method": "r²SCAN", "program": "dft", "energy_above_hull_meV_per_atom": 0, "magnetic_order": "none"}, "notes_on_the_results": {"notes": ["The bands are r²SCAN's, corrected by a fit to HSE06's own levels at 69 k-points. Near the edges the fit misses a point that is left out of it by about 4 meV, on average.", "The bands have a gap of 5.16 eV, against a gap of 3.61 eV in r²SCAN with spin–orbit coupling.", "Within 0.3 eV of their bottom, the conduction bands have minima at a point near k = (0.01, 0.16, 0.01) (2 valleys). Here k is in the reciprocal axes of the conventional cell. Valleys with a barrier of under 15 meV between them count as one.", "The highest power factor is sought among the dopings of 10¹⁷ to 10²¹ per cm³ that give the coefficient the carriers' own sign, and leave the Fermi level within 0.5 eV of the gap. At 900 K it is still rising at one of those limits."]}, "run_times": {"this_property": ["r²SCAN+SOC single point with band energies, 4 runs (6 atoms, 128 k-points): from 7 s (bands at 64 k-points) to 17 s (bands at 143 k-points) on 16 vCPUs, summing to 45 s.", "r²SCAN+SOC single point with band energies, 3 runs (6 atoms, 128 k-points): from 12 s (bands at 21 k-points) to 15 s (bands at 20 k-points) on 4 vCPUs (Intel Xeon), summing to 42 s.", "Gaussian-process model of a hybrid's correction to the bands, 3 runs: 2 s each on 4 vCPUs (AMD EPYC), summing to 6 s.", "HSE06+SOC single point with band energies, 2 runs (6 atoms, 64 k-points, light settings): 14 s (bands at 28 k-points) and 64 s (bands at 20 k-points) on 16 vCPUs.", "BoltzTraP2, band interpolation and Boltzmann transport (6 atoms, 6 bands, 482 irreducible k-points): 15 s on 4 vCPUs (AMD EPYC).", "BoltzTraP2, band interpolation and search for valleys (6 atoms, 6 bands, 482 irreducible k-points): 9 s on 4 vCPUs (AMD EPYC).", "Together these used 38 vCPU-minutes."]}}